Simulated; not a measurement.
{"formula": "SiC", "space_group": "P6_3mc", "property": "point defect", "of": {"defect": "K on C's site", "site": ["C", "2b", "1/3", "2/3", 0.4381]}, "method": {"name": "HSE06 supercell at one k-point, with the atoms relaxed from where r²SCAN left them after a search in PBEsol, and corrected for its size, with r²SCAN's changes of energy in a larger supercell of 184 atoms", "program": "VASP 6.6.1, with our DFT code for the band gap and the permittivities, and pydefect 0.10.1 for the correction", "known_error": "This sort of defect wasn't checked systematically, but donors' levels deeper than 0.1 eV were 0.3 eV from measured ones on average, and anion vacancies' 0.5 eV; those tests had no larger supercell and no relaxation in the hybrid. This method failed a later check on impurities of many sorts, though it would have passed without the cases in Ge. It missed 11 of 52 measured levels, and we allowed at most a fifth. With each missed one put at a band edge, it was off by 17% of the gap on average, and a guess of mid-gap by 24%. That leaves out 54 more, which it hadn't settled or hadn't been run for. Of the 33 in hosts other than Ge it missed 2, and was off by 9%, against that guess's 24%."}, "notes": ["No charge more positive than +3 was calculated, though it may reach one, so a level may be missing. Each charge's spin was chosen at a k-point that splits degenerate levels, and in PBEsol unless another came close there, so a higher one may be the true one. Only the nearest neighbours are listed, so longer bonds may be left out. An element's sites are numbered in the order in which the structure lists them.", "The remaining notes are on the crystal's structure and ground state.", "A crystal with this formula and space group has been made, but this one began from another, predicted structure, and needn't have the same arrangement of atoms.", "The gap in r²SCAN is typically 20 to 30% too narrow, by our tests."], "caution": "Some of these results are doubtful; see the notes after them.", "values": {"host_band_gap_eV": 3.14, "stable_charges": [3, 2, 1, 0, -1, -2], "further_charges_may_be_stable": true, "transition_levels": [{"charges": "+3/+2", "above_valence_band_eV": 1.01, "below_conduction_band_eV": 2.13}, {"charges": "+2/+1", "above_valence_band_eV": 1.55, "below_conduction_band_eV": 1.59}, {"charges": "+1/0", "above_valence_band_eV": 2.21, "below_conduction_band_eV": 0.93}, {"charges": "0/-1", "above_valence_band_eV": 2.5, "below_conduction_band_eV": 0.64}, {"charges": "-1/-2", "above_valence_band_eV": 2.81, "below_conduction_band_eV": 0.33}], "capture_of_a_carrier": {"charge_before": 2, "captures": "electron", "zero_phonon_line_eV": 1.59, "relaxation_energy_eV": 0.21, "mean_phonon_energy_meV": 85, "huang_rhys_factor": 2.5, "classical_barrier_to_nonradiative_capture_eV": 2.27, "emission_peak_if_radiative_eV": 1.38, "emission_width_at_300_K_eV": 0.33}}, "structure": {"cell": {"a": 3.078, "c": 10.076}, "sites": [["Si", "2a", 0, 0, 0], ["Si", "2b", "1/3", "2/3", 0.2501], ["C", "2a", 0, 0, 0.1874], ["C", "2b", "1/3", "2/3", 0.4381]], "relaxed_in": "r²SCAN", "starting_structure": "a calculated one from the Alexandria database"}, "ground_state": {"method": "r²SCAN", "program": "our DFT code", "energy_above_hull_meV_per_atom": 0, "magnetic_order": "none"}, "notes_on_the_results": {"notes": ["Charges from +3 to −3 were calculated, in a supercell of 96 atoms whose images lie 10.1 Å apart. There, at one mean-value k-point, away from Γ, VASP relaxed 56 defect structures with PBEsol, and then, with r²SCAN, the best at each charge that the defect held. A relaxation stops, often at its first step in the second functional, once it is predicted to gain under 4 meV more in the first or 8 meV in the second, and that gain is counted. One that runs out of steps may have up to 50 meV left. The size correction (after Kumagai and Oba) uses a static permittivity of 9.8 to 10.4 by axis. Each of two sites of C had its own search through the charges. The numbers here are for the site C2, on which the defect costs least in r²SCAN, to within 0.05 eV, at a charge of 0.", "VASP then relaxed the perfect cell and seven of the defect's structures in HSE06, on the same lattice. The perfect cell's atoms hardly moved. The valence-band top is the perfect cell's highest level, moved by r²SCAN's step from its k-point to the true top, and the gap of 3.1 eV is HSE06's by our DFT code.", "With r²SCAN, VASP also relaxed the states that are stable or nearly so in a larger supercell, of 184 atoms whose images lie 13.0 Å apart, and corrected them likewise. That changed their energies by +0.25 eV at +3, +0.12 eV at +2, +0.01 eV at +1, +0.01 eV at 0, −0.06 eV at −1 and −0.27 eV at −2. HSE06 wasn't run in that cell, and its energies at those charges are given the same changes. A still larger cell might move a level by up to as much again, either way.", "As the Fermi level rises through the gap, the defect's charge goes from +3 to +2, then +1, then 0, then −1, then −2. (+3/+2) lies 1.01 eV above the valence-band top and 2.13 eV below the conduction-band bottom. (+2/+1) lies 1.55 eV above the valence-band top and 1.59 eV below the conduction-band bottom. (+1/0) lies 2.21 eV above the valence-band top and 0.93 eV below the conduction-band bottom. (0/−1) lies 2.50 eV above the valence-band top and 0.64 eV below the conduction-band bottom. (−1/−2) lies 2.81 eV above the valence-band top and 0.33 eV below the conduction-band bottom.", "Counting from the valence-band top, the study from r²SCAN's energies, in the same gap, has (+3/+2) at 1.03 eV; (+2/+1) at 1.57 eV; (+1/0) at 2.29 eV; (0/−1) at 2.60 eV; (−1/−2) at 2.89 eV.", "At a charge of −2, with one unpaired electron and 43% of the atoms' spin on one Si, it has 4 Si at 2.71 Å and 12 C at 3.07 to 3.17 Å, where C had 4 Si at 1.89 Å and 12 C at 3.08 Å, and 4 Si atoms have moved 0.8 Å away from the defect's site. At a charge of −1, with two unpaired electrons and 47% of the atoms' spin on three Si, it has 4 Si at 2.70 Å and 12 C at 3.09 to 3.15 Å, where C had 4 Si at 1.89 Å and 12 C at 3.08 Å, and 4 Si atoms have moved 0.8 Å away from the defect's site. At a charge of 0, with one unpaired electron and 59% of the atoms' spin on three Si, it has 4 Si at 2.68 Å and 12 C at 3.07 to 3.18 Å, where C had 4 Si at 1.89 Å and 12 C at 3.08 Å, and 4 Si atoms have moved 0.8 to 0.9 Å away from the defect's site. At a charge of +1, with two unpaired electrons and 57% of the atoms' spin on four Si, it has 4 Si at 2.67 Å and 12 C at 3.10 to 3.14 Å, where C had 4 Si at 1.89 Å and 12 C at 3.08 Å, and 4 Si atoms have moved 0.8 Å away from the defect's site. At a charge of +2, with one unpaired electron and 47% of the atoms' spin on one Si, it has 4 Si at 2.64 Å and 12 C at 3.09 to 3.16 Å, where C had 4 Si at 1.89 Å and 12 C at 3.08 Å, and 4 Si atoms have moved 0.7 to 0.8 Å away from the defect's site.", "The defect's own relaxation in HSE06 gained 0.02 eV at +3, 0.02 eV at +2, 0.02 eV at +1, 0.02 eV at 0, 0.02 eV at −1, 0.02 eV at −2 and 0.03 eV at −3.", "At a charge of +2 the defect can capture an electron from the conduction-band bottom, which frees 1.59 eV. The atoms then move, by 0.5 amu^½ Å in mass-weighted distance, and give 0.21 eV to phonons, so the emission peaks at 1.38 eV. Of that relaxation, 0.08 eV is the correction for the cell's size, mostly for the ions' polarisation beyond it. The motion and its forces are only those within the cell. By the forces that set off that motion, the phonons' mean energy is 85 meV, and so the Huang–Rhys factor is 2.5. That makes the band 0.31 eV wide at half its height in the cold, and 0.33 eV at 300 K. The two states' parabolas cross 2.3 eV up, which is the classical barrier to capture without light. Any error in HSE06's gap passes into these energies. Stiff modes rule the phonons' mean energy, so the Huang–Rhys factor is a lower bound. In our one test, HSE06 put the emission of C in GaN 0.6 eV too low.", "The levels on the other site are only for information, and are from r²SCAN's energies in the first supercell, counted from HSE06's valence-band top. On C1 it costs 0.43 eV less in mid-gap, and has (+3/+2) at 1.21 eV; (+2/+1) at 2.15 eV; (+1/0) at 2.61 eV.", "In r²SCAN another spin lay about as low at a charge of +3 and 0. The hybrid wasn't run with that spin, so such a charge may be more stable than it seems here.", "HSE06 often makes so wide a gap too narrow, by a few tenths of an eV or, in the widest, by over 2 eV, so levels may lie further from one edge or both than is given, and one just inside the true gap may be missed.", "The functionals r²SCAN, HSE06 and DD-RSH-CAM agree that this defect can turn positive (a donor level) or negative (an acceptor level), and that it is stable at a charge of +3, +2, +1, 0, −1 and −2. A level counts here however deep it is, and needn't dope the crystal. Further charges may be stable in each. Of the levels that can be compared, (0/−1) differs most: r²SCAN, HSE06 and DD-RSH-CAM put it 83%, 80% and 79% of the way up their gaps, and differ by 4% of the gap. These results aren't independent: each hybrid starts from r²SCAN's structures and spins and tries no other charge, and r²SCAN takes HSE06's band edges.", "Across a series of dopants on C's site in this crystal, r²SCAN, HSE06 and DD-RSH-CAM mostly agree on the trend of the levels that all three give as values. Among 26 dopants, 612 pairs of those levels have the same charges and lie at least 5% of the gap apart in some functional, and all three put 551 of these pairs in the same order. That leaves out any level that one of them doesn't settle, on which they may agree less. On whether a dopant can turn positive, negative, both or neither anywhere in the gap, they agree for 20 of the 24 whose stable charges all three give."]}, "run_times": {"this_property": ["Our DFT code, r²SCAN single point (8 atoms, 192 k-points): 10 s on 4 vCPUs (Intel Xeon).", "Our DFT code, HSE06 single point with band energies (8 atoms, 192 k-points, bands at 2 k-points): 10 s on 16 vCPUs (Intel Xeon).", "Our DFT code, r²SCAN single point with band energies (8 atoms, 300 k-points, bands at 4 k-points): 7 s on 4 vCPUs (Intel Xeon).", "Our DFT code, r²SCAN DFPT Γ-point phonons, permittivity and Born charges with their ground state (8 atoms, 192 k-points, further k-points of its own for the field's response): 13 s on 16 vCPUs (Intel Xeon).", "pydefect, finite-size charge corrections, 82 runs: 2 to 3 s each on 4 vCPUs, summing to 3.5 min.", "Its runs, timed or not, include those on the perfect crystal, and the semilocal search for the defect's structures."]}}